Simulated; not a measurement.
{"conductor": "Ir (fcc)", "boundary": "Σ49 (853)[-111] symmetric tilt boundary", "disorientation_deg": 43.6, "series": ["The resistance of grain boundaries in Ir (fcc): symmetric tilt about [-111]", "The resistance of the Σ49 (853)[-111] symmetric tilt boundary in cubic conductors"], "method": "Landauer transmission at zero bias between two semi-infinite perfect crystals, from plane-wave PAW DFT in our DFT code, in r²SCAN, PBEsol, LAK (the meta-GGA of Lebeda, Aschebrock and Kümmel) and PBEsol+SOC (with spin–orbit coupling), all on one structure. The junction's potential comes from a slab of 246 atoms, with about 15 Å or more of each crystal, k-points that span 38 Å or more, a Gaussian smearing of 0.1 eV and no search for lower electronic states. Each crystal's potential comes from a bulk run of its own. The plane waves fade out smoothly around 570 eV in r²SCAN, 330 eV in PBEsol, 570 eV in LAK and 330 eV in PBEsol+SOC. The conductance per area, G, is averaged over the electrons' energies at 300 K, with the atoms at rest, and is summed over 249 inequivalent k-points in r²SCAN, which the program refined. With G₁ and G₂ the perfect crystals' ballistic conductances, the specific resistance is 1/G − (1/G₁ + 1/G₂)/2, a formula that takes the arriving electrons' directions to be randomised. 1 fΩ m² is 10⁻¹⁵ Ω m². In r²SCAN, PBEsol, LAK and PBEsol+SOC we left out the program's second self-consistent run, at 300 K and on refined k-points.", "structure_found_by": "The clean boundary is flat, ordered and at 0 K. 616 trials on interatomic potentials, ranked by the learned potential PET-MAD, proposed its forms. r²SCAN relaxed the best in a periodic bicrystal, whose boundaries are about 12 Å apart, and this is the lowest that ended soundly, or the simplest that ties with it. It was then set between two perfect crystals at r²SCAN's lattice, which were held at the offset of that bicrystal's grains, and r²SCAN relaxed the 18 Å between them again, in a slab with about 7 Å or more of each.", "tests": "On 15 ordered grain boundaries in 11 conductors, 25 Å of each crystal in the slab changed the resistance by at most 0.5%. Relaxing a region about 10 Å thicker around each of those boundaries changed its resistance by at most 2%. As a second code, SIESTA with TBtrans repeated 200 of our smaller ordered boundaries in PBEsol, on the same structures and by the same formula. Of those, 95 had a guest, and 183 were drawn at random. It gave no result on 2 more. Our DFT code's whole resistance differed from SIESTA's by a median 1.3%, and by at most 20%.", "lab_check": "This method missed its lab check. As a share of what measured polycrystals show for each boundary crossed, which is itself uncertain by up to twofold, the median resistance of clean coincidence boundaries was about 90% in Al, 20% in Cu and 20% in Ni. Against less certain measurements it was about 50% in Au and 80% in Mo. Aluminium's coherent twin resisted 9 times as much as in its one measurement, in each of two programs. Earlier studies by this method missed too, as real boundaries in bulk metals resisted more than the calculated ones.", "doubts": ["Some of these results are doubtful; see the notes after them."], "results": {"r²SCAN": {"specific_resistance_fOhm_m2": 0.69, "conductance_per_fOhm_m2": 0.8401, "perfect_crystal's_ballistic_conductance_per_fOhm_m2": 2.0, "percent_of_channels_reflected": 58.0, "program's_estimate_of_the_k_sum's_error_in_the_conductance_percent": 1.0}, "PBEsol": {"specific_resistance_fOhm_m2": 0.666, "conductance_per_fOhm_m2": 0.8603, "perfect_crystal's_ballistic_conductance_per_fOhm_m2": 2.02, "percent_of_channels_reflected": 57.3, "program's_estimate_of_the_k_sum's_error_in_the_conductance_percent": 1.0}, "LAK": {"specific_resistance_fOhm_m2": 0.736, "conductance_per_fOhm_m2": 0.8041, "perfect_crystal's_ballistic_conductance_per_fOhm_m2": 1.97, "percent_of_channels_reflected": 59.1, "program's_estimate_of_the_k_sum's_error_in_the_conductance_percent": 1.0}, "PBEsol+SOC": {"specific_resistance_fOhm_m2": 0.691, "conductance_per_fOhm_m2": 0.8229, "perfect_crystal's_ballistic_conductance_per_fOhm_m2": 1.91, "percent_of_channels_reflected": 56.9, "program's_estimate_of_the_k_sum's_error_in_the_conductance_percent": 0.9}}, "range_across_methods_as_percent_of_their_mean": 10.0, "resistivity_that_one_such_boundary_across_a_line_every_10_nm_would_add_uOhm_cm": {"r²SCAN": 6.9, "PBEsol": 6.66, "LAK": 7.36, "PBEsol+SOC": 6.91}, "copper_calculated_likewise": {"boundary": "Σ49 (853)[-111] symmetric tilt boundary", "specific_resistance_fOhm_m2": {"r²SCAN": 0.164, "PBEsol": 0.163, "LAK": 0.17}, "this_boundary's_over_that": {"r²SCAN": 4.2, "PBEsol": 4.1, "LAK": 4.3}}, "the_boundary": {"about": "In r²SCAN, for the clean boundary in the periodic bicrystal. A bond joins atoms within 3.28 Å. An atom is disturbed if its neighbours lie, as a root mean square, over a tenth of the shortest bond from their places in either grain.", "lattice_constants_A": [3.845, 3.845, 3.845], "energy_J_m2": 1.638, "excess_volume_A3_per_A2": 0.3, "repeat's_area_A2": 73.2, "the_boundary's_plane_is": "a glide plane", "disturbed_atoms_per_nm2": 35.5, "net_bonds_missing_per_nm2": 24.6, "shortest_distances_A": {"bicrystal": {"Ir–Ir": 2.51}, "bulk": {"Ir–Ir": 2.72}}}, "its_electrons": {"method": "r²SCAN", "percent_reflected_at_0.15_eV_below_the_Fermi_level_at_it_and_0.15_eV_above": [58, 58, 58], "least_and_most_Bader_charge_e": {"between_the_crystals": {"Ir": [-0.04, 0.04]}, "in_the_lower_crystal": {"Ir": 0.0}}}, "structure": {"repeat_in_the_plane_A": [[6.6597, 0.0, 0.0], [2.2199, 10.9879, 0.0]], "lower_crystal": {"fills_the_heights_below_A": 3.064, "vectors_A": [[-6.6597, 0.0, 0.0], [-2.2199, -10.9879, 0.0], [-2.2199, 4.1485, 0.1942]], "atoms_A": [["Ir", 4.995, 0.0, 6.074]]}, "atoms_between_A": [["Ir", 4.994, 3.708, 3.156], ["Ir", 2.774, 7.854, 3.346], ["Ir", 4.988, 1.013, 3.553], ["Ir", 2.77, 5.164, 3.749], ["Ir", 7.208, 9.308, 3.943], ["Ir", 2.768, 2.474, 4.131], ["Ir", 7.211, 6.626, 4.316], ["Ir", 4.989, 10.76, 4.531], ["Ir", 7.206, 3.929, 4.715], ["Ir", 4.991, 8.07, 4.915], ["Ir", 0.544, 1.231, 5.105], ["Ir", 4.989, 5.386, 5.289], ["Ir", 2.765, 9.527, 5.486], ["Ir", 4.982, 2.706, 5.694], ["Ir", 2.775, 6.861, 5.888], ["Ir", 4.992, 0.001, 6.083], ["Ir", 2.767, 4.159, 6.259], ["Ir", 7.212, 8.299, 6.476], ["Ir", 2.762, 1.457, 6.643], ["Ir", 7.21, 5.629, 6.829], ["Ir", 4.987, 9.747, 7.05], ["Ir", 7.207, 2.922, 7.213], ["Ir", 5.005, 7.068, 7.455], ["Ir", 0.553, 0.208, 7.624], ["Ir", 4.989, 4.397, 7.815], ["Ir", 2.774, 8.52, 8.05], ["Ir", 4.979, 1.664, 8.2], ["Ir", 2.782, 5.851, 8.378], ["Ir", 7.221, 9.961, 8.632], ["Ir", 2.781, 3.141, 8.771], ["Ir", 7.234, 7.303, 9.031], ["Ir", 2.775, 0.437, 9.179], ["Ir", 7.207, 4.635, 9.331], ["Ir", 4.983, 8.737, 9.591], ["Ir", 0.542, 1.903, 9.7], ["Ir", 5.012, 6.082, 10.028], ["Ir", 2.786, 10.19, 10.17], ["Ir", 5.047, 3.364, 10.257], ["Ir", 2.854, 7.58, 10.722], ["Ir", 5.0, 0.726, 10.743], ["Ir", 2.736, 4.897, 10.806], ["Ir", 7.09, 8.809, 11.199], ["Ir", 2.611, 1.92, 11.318], ["Ir", 7.245, 6.246, 11.578], ["Ir", 5.044, 10.405, 11.612], ["Ir", 7.282, 3.591, 11.663], ["Ir", 3.952, 3.591, 12.633], ["Ir", 8.373, 10.405, 12.684], ["Ir", 3.915, 6.246, 12.719], ["Ir", 5.941, 1.92, 12.978], ["Ir", 3.76, 8.809, 13.097], ["Ir", 6.066, 4.897, 13.49], ["Ir", 1.67, 0.726, 13.553], ["Ir", 6.184, 7.58, 13.574], ["Ir", 1.717, 3.364, 14.039], ["Ir", 6.115, 10.19, 14.127], ["Ir", 1.682, 6.082, 14.268], ["Ir", 3.872, 1.903, 14.596], ["Ir", 8.312, 8.737, 14.705], ["Ir", 3.877, 4.635, 14.965], ["Ir", 6.104, 0.437, 15.117], ["Ir", 3.904, 7.303, 15.265], ["Ir", 6.111, 3.141, 15.525], ["Ir", 3.891, 9.961, 15.664], ["Ir", 6.112, 5.851, 15.919], ["Ir", 1.649, 1.664, 16.096], ["Ir", 6.104, 8.52, 16.246], ["Ir", 1.659, 4.397, 16.481], ["Ir", 3.883, 0.208, 16.673], ["Ir", 1.675, 7.068, 16.841], ["Ir", 3.877, 2.922, 17.083], ["Ir", 8.317, 9.747, 17.246], ["Ir", 3.88, 5.629, 17.467], ["Ir", 6.092, 1.457, 17.653], ["Ir", 3.882, 8.299, 17.82], ["Ir", 6.097, 4.159, 18.037], ["Ir", 1.662, 0.001, 18.214], ["Ir", 6.104, 6.861, 18.408], ["Ir", 1.652, 2.706, 18.602], ["Ir", 6.095, 9.527, 18.81], ["Ir", 1.659, 5.386, 19.007], ["Ir", 3.874, 1.231, 19.191], ["Ir", 1.661, 8.07, 19.381], ["Ir", 3.876, 3.929, 19.581], ["Ir", 8.319, 10.76, 19.765], ["Ir", 3.881, 6.626, 19.98], ["Ir", 6.097, 2.474, 20.165], ["Ir", 3.878, 9.308, 20.353], ["Ir", 6.1, 5.164, 20.547], ["Ir", 1.659, 1.013, 20.743], ["Ir", 6.104, 7.854, 20.95], ["Ir", 1.664, 3.708, 21.14]], "upper_crystal": {"fills_the_heights_above_A": 21.232, "vectors_A": [[6.6597, 0.0, 0.0], [2.2199, 10.9879, 0.0], [2.2199, -4.1485, 0.1942]], "atoms_A": [["Ir", 1.665, 0.0, 18.222]]}}, "notes_on_the_results": {"doubts": ["In the transmission's longer slab r²SCAN leaves a force of 0.10 eV/Å on a relaxed atom."]}, "run_times": ["r²SCAN relaxation between two leads, in our DFT code (164 atoms): 258 s on 32 vCPUs (AMD EPYC).", "r²SCAN transmission in our DFT code (246 atoms): 7,828 s on 32 vCPUs (AMD EPYC).", "PBEsol transmission in our DFT code (246 atoms): 7,987 s on 32 vCPUs (Intel Xeon).", "LAK transmission in our DFT code (246 atoms): 8,949 s on 32 vCPUs (AMD EPYC).", "PBEsol+SOC transmission in our DFT code (246 atoms): 1,598 s on one H100."]}